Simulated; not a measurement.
{"material": "In(101) on Sc₂O₃(110) (bixbyite structure)", "family": "metal films on oxides and halides", "design": {"metal": "In(101)", "substrate": "Sc2O3(110)"}, "interface": "In(101) on Sc₂O₃(110) (bixbyite structure)", "metal_structure": "body-centred tetragonal", "model": "A clean film on a clean face, at 0 K. It is strained to a common cell with at least six of its atoms to a layer, and never to a smaller one or a multiple of that, even where the two lattices match, so it usually meets the face at many different sites. The work of adhesion is the work to part them, or twice the metal's surface energy if that is less. The contact angle follows from it by the Young–Dupré equation.", "method": "r²SCAN+rVV10 with PAW at 450 eV, in the DFT code. The learned potential PET-MAD searched for the face's reconstruction and the film's placing, and DFT relaxed the lowest that it found, with the ceramic's lower half held and the film's outer layers rigid. There is no dipole correction. Each material's crystal and surface energy, and an insulator's band edges, were calculated once beforehand, and aren't among this design's timed runs.", "check_against_measurements": {"summary": "The work of adhesion was compared with published wetting, mostly read at second hand (Harding 1970, Ogino 1973, Li 1992, Gladkikh 2015, and others). Nearly all is of liquid drops, whose works were divided by 0.78, the median ratio of the liquids' measured tensions to the calculated surface energies. On 46 pairs, changes were 0.73 J/m² off, against 0.84 for predicting none, but changes of substrate alone were no better than predicting none, and Fe, Co and Ni on silica came out about 1 J/m² too low. So the least change is supported only for a change of metal. A single contact angle, fitted to all pairs, does better, at 0.60. Pairs that reacted in the laboratory were left out, though some are allowed here, such as Ti on MgO. The angle was not scored, and the height and the barrier are unchecked. Three pairs that were found later, on Y₂O₃ and BaTiO₃, were missed by 0.4 to 0.6 J/m², and leave those figures nearly as they are. Only 16 of the listed crystals were compared, so the rest are unchecked, as are films of Sb, Bi and compounds.", "properties": {"work of adhesion": {"bar": "missed, with an error in a change of 0.73 J/m² where at most 0.45 was allowed, and 73% of signs right where 80% were needed", "least_change_taken_as_resolved": "0.8 J/m²"}}, "failed": {"a work of adhesion's change between two substrates": "an error in a change of 0.68 J/m², against a bar of 0.45 and 0.60 for predicting no change"}}, "caution": "Some of these results are doubtful; see the notes after them.", "work_of_adhesion_J_per_m2": 0.8, "work_to_part_J_per_m2": 0.8, "work_to_part_before_sides_relax_J_per_m2": 1.14, "work_to_part_by_PET_MAD_J_per_m2": 0.56, "given_back_as_sides_relax_J_per_m2": {"film": 0.18, "ceramic": 0.17}, "contact_angle_degrees": 57, "metal_surface_energy_J_per_m2": 0.52, "ceramic_surface_energy_mean_of_both_faces_J_per_m2": 1.65, "first_layer_above_highest_ceramic_atom_angstrom": 2.31, "first_layer_to_nearest_ceramic_atom": {"In–Sc": {"least_angstrom": 3.17, "mean_angstrom": 3.38, "film_atoms": 15, "film_atoms_near_the_least": 13, "near_means_within_angstrom": 0.35}, "In–O": {"least_angstrom": 2.23, "mean_angstrom": 2.98, "film_atoms": 15, "film_atoms_near_the_least": 8, "near_means_within_angstrom": 0.35}}, "in_the_top_angstrom_of_a_cell_of_the_bare_face": "6 O and 4 Sc", "area_angstrom2": 136.2, "film_principal_strains": [-0.0072, -0.0373], "angle_as_laid_between_film_shortest_in_plane_bond_and_face_shortest_repeat_degrees": 19.5, "k_mesh": [3, 2, 1], "electron_barrier_with_HSE06_edges_eV": 1.83, "ceramic_HSE06_gap_on_its_mesh_eV": 5.7, "barrier_range_over_the_middle_atoms_eV": 0.26, "barrier_definition": "The bulk's HSE06 conduction edge, lined up on the electrostatic potential at the slab's middle atoms, less the slab's r²SCAN+rVV10 Fermi level. The range is the span of those atoms' line-ups. That span is between single sites of a thin, relaxed slab, and isn't the mean's error. In 173 test designs the innermost atoms alone moved the mean by at most about 0.25 eV.", "bulk_HSE06_and_r2SCAN_edges_seconds_on_16_CPUs": 738, "structure_relaxed_by_PET_MAD": {"cell_angstrom": [[8.498, 0.0, 0.0], [2.833, 16.025, 0.0], [0.0, 0.0, 34.489]], "elements": ["Sc", "Sc", "O", "O", "O", "O", "O", "O", "Sc", "Sc", "Sc", "Sc", "O", "O", "O", "O", "O", "O", "Sc", "Sc", "O", "O", "Sc", "Sc", "O", "O", "O", "O", "Sc", "Sc", "Sc", "Sc", "O", "O", "O", "O", "Sc", "Sc", "O", "O", "Sc", "Sc", "O", "O", "O", "O", "O", "O", "Sc", "Sc", "Sc", "Sc", "O", "O", "O", "O", "O", "O", "Sc", "Sc", "O", "O", "Sc", "Sc", "O", "O", "O", "O", "Sc", "Sc", "Sc", "Sc", "O", "O", "O", "O", "Sc", "Sc", "O", "O", "Sc", "Sc", "O", "O", "O", "O", "O", "O", "Sc", "Sc", "Sc", "Sc", "O", "O", "O", "O", "O", "O", "Sc", "Sc", "O", "O", "Sc", "Sc", "O", "O", "O", "O", "Sc", "Sc", "Sc", "Sc", "O", "O", "O", "O", "Sc", "Sc", "O", "O", "Sc", "Sc", "O", "O", "O", "O", "O", "O", "Sc", "Sc", "Sc", "Sc", "O", "O", "O", "O", "O", "O", "Sc", "Sc", "O", "O", "Sc", "Sc", "O", "O", "O", "O", "Sc", "Sc", "Sc", "Sc", "O", "O", "O", "O", "Sc", "Sc", "O", "O", "In", "In", "In", "In", "In", "In", "In", "In", "In", "In", "In", "In", "In", "In", "In", "In", "In", "In", "In", "In", "In", "In", "In", "In", "In", "In", "In", "In", "In", "In", "In", "In", "In", "In", "In", "In", "In", "In", "In", "In", "In", "In", "In", "In", "In", "In", "In", "In", "In", "In", "In", "In", "In", "In", "In", "In", "In", "In", "In", "In"], "positions_angstrom": [[1.056, 5.086, 5.617], [6.721, 13.098, 5.617], [5.356, 1.201, 5.5], [2.523, 9.213, 5.5], [4.778, 6.732, 5.508], [10.444, 14.744, 5.508], [8.932, 7.026, 5.58], [6.099, 15.039, 5.58], [4.031, 2.662, 5.794], [9.697, 10.674, 5.794], [6.845, 6.725, 5.796], [4.013, 14.737, 5.796], [0.856, 0.672, 5.874], [6.522, 8.684, 5.874], [7.66, 4.728, 5.83], [4.827, 12.741, 5.83], [2.112, 3.327, 5.669], [7.778, 11.339, 5.669], [7.277, 0.722, 5.96], [4.444, 8.734, 5.96], [4.845, 3.979, 7.0], [10.511, 11.991, 7.0], [1.596, 7.855, 7.01], [7.261, 15.867, 7.01], [2.138, 5.746, 7.156], [7.804, 13.758, 7.156], [7.808, 2.316, 7.304], [4.976, 10.328, 7.304], [4.238, 5.977, 7.326], [9.903, 13.99, 7.326], [1.361, 2.012, 7.245], [7.027, 10.024, 7.245], [3.474, 1.665, 7.42], [9.14, 9.677, 7.42], [6.303, 6.198, 7.683], [3.47, 14.211, 7.683], [6.873, 4.112, 7.621], [4.04, 12.124, 7.621], [3.655, 7.965, 7.674], [9.321, 15.977, 7.674], [4.021, 3.147, 8.888], [9.687, 11.16, 8.888], [0.818, 0.73, 8.933], [6.483, 8.743, 8.933], [9.319, 7.304, 8.915], [6.487, 15.316, 8.915], [1.894, 3.238, 8.996], [7.559, 11.25, 8.996], [1.614, 5.288, 9.134], [7.28, 13.3, 9.134], [7.296, 1.279, 9.107], [4.464, 9.291, 9.107], [8.089, 4.862, 9.195], [5.256, 12.874, 9.195], [3.776, 5.174, 9.267], [9.442, 13.186, 9.267], [6.062, 3.002, 9.269], [3.229, 11.015, 9.269], [7.292, 6.878, 9.362], [4.459, 14.89, 9.362], [6.336, 0.096, 10.507], [3.503, 8.108, 10.507], [1.61, 1.864, 10.559], [7.275, 9.876, 10.559], [3.761, 2.042, 10.587], [9.427, 10.054, 10.587], [6.078, 5.863, 10.77], [3.245, 13.876, 10.77], [7.081, 16.023, 10.808], [9.914, 8.01, 10.808], [7.076, 4.009, 10.836], [4.243, 12.021, 10.836], [8.086, 2.149, 10.91], [5.254, 10.161, 10.91], [1.897, 5.97, 11.083], [7.562, 13.982, 11.083], [4.046, 6.153, 11.085], [9.712, 14.165, 11.085], [7.829, 7.912, 11.157], [4.996, 15.924, 11.157], [6.886, 1.148, 12.31], [4.051, 9.161, 12.307], [8.083, 4.993, 12.436], [5.25, 13.007, 12.444], [1.897, 2.815, 12.433], [7.558, 10.839, 12.429], [6.08, 3.133, 12.503], [3.244, 11.152, 12.501], [6.882, 6.725, 12.551], [4.049, 14.74, 12.554], [4.045, 2.72, 12.559], [9.712, 10.735, 12.559], [3.76, 4.776, 12.682], [9.422, 12.795, 12.688], [4.845, 0.725, 12.736], [2.014, 8.739, 12.729], [4.847, 7.289, 12.748], [10.513, 15.301, 12.75], [1.615, 4.872, 12.826], [7.279, 12.887, 12.827], [4.859, 16.018, 14.016], [7.693, 8.008, 14.006], [7.286, 3.864, 14.054], [4.446, 11.876, 14.06], [7.825, 1.773, 14.09], [4.989, 9.794, 14.078], [2.159, 6.334, 14.276], [7.82, 14.349, 14.288], [1.416, 2.015, 14.29], [7.084, 10.024, 14.279], [4.244, 6.016, 14.284], [9.911, 14.03, 14.288], [6.326, 5.672, 14.389], [3.489, 13.687, 14.393], [3.506, 2.237, 14.583], [9.172, 10.249, 14.567], [4.04, 0.156, 14.519], [9.709, 8.162, 14.509], [0.822, 4.011, 14.67], [6.482, 12.023, 14.69], [6.867, 7.13, 15.787], [4.032, 15.139, 15.798], [3.647, 4.748, 15.941], [9.31, 12.756, 15.943], [6.495, 3.271, 15.917], [3.665, 11.28, 15.933], [4.744, 7.239, 15.95], [10.409, 15.254, 15.963], [7.284, 1.268, 16.067], [4.45, 9.277, 16.049], [1.62, 5.282, 16.108], [7.287, 13.302, 16.098], [5.224, 0.881, 16.183], [2.402, 8.883, 16.158], [0.941, 1.193, 16.221], [6.589, 9.207, 16.191], [8.907, 7.012, 16.246], [6.069, 15.038, 16.263], [4.436, 2.87, 16.337], [10.081, 10.864, 16.346], [9.216, 4.061, 17.529], [6.411, 12.099, 17.607], [4.475, 5.837, 17.486], [10.139, 13.83, 17.492], [6.584, 6.002, 17.5], [3.748, 13.969, 17.487], [3.25, 1.902, 17.795], [8.885, 9.86, 17.677], [7.103, 4.016, 17.711], [4.243, 11.976, 17.741], [7.025, 16.044, 17.687], [9.854, 8.041, 17.664], [2.529, 6.359, 17.867], [8.186, 14.371, 17.848], [7.592, 1.94, 18.064], [4.779, 9.934, 18.05], [1.198, 2.18, 17.936], [6.913, 10.155, 17.912], [5.058, 3.934, 18.087], [2.197, 11.916, 18.112], [9.876, 17.687, 20.255], [15.683, 16.153, 21.008], [10.342, 20.564, 21.034], [15.391, 19.058, 19.821], [12.822, 17.959, 21.196], [10.048, 23.187, 19.505], [15.988, 22.28, 20.957], [13.158, 21.427, 19.88], [13.063, 24.485, 20.887], [18.507, 26.488, 21.356], [15.895, 25.334, 20.213], [12.738, 27.539, 20.146], [15.626, 28.328, 21.143], [15.751, 31.011, 19.516], [15.697, 13.242, 19.626], [16.453, 17.674, 23.609], [10.973, 17.755, 23.62], [16.858, 20.696, 23.517], [13.898, 19.543, 23.586], [11.404, 21.439, 23.639], [17.157, 23.978, 23.42], [14.227, 22.778, 23.453], [11.565, 24.587, 23.453], [17.504, 28.523, 23.604], [15.035, 26.222, 23.536], [12.194, 27.571, 23.528], [19.76, 30.601, 23.415], [14.356, 29.894, 23.407], [12.989, 30.729, 20.827], [13.73, 15.892, 23.532], [17.231, 15.493, 26.29], [11.754, 16.562, 26.29], [17.797, 18.698, 26.29], [14.776, 17.63, 26.29], [12.32, 19.767, 26.29], [18.364, 21.903, 26.29], [15.342, 20.835, 26.29], [12.887, 22.972, 26.29], [18.93, 25.108, 26.29], [15.909, 24.04, 26.29], [13.454, 26.176, 26.29], [19.497, 28.313, 26.29], [16.475, 27.245, 26.29], [14.02, 29.381, 26.29], [17.042, 30.45, 26.29], [9.867, 17.091, 28.989], [12.889, 18.159, 28.989], [10.434, 20.296, 28.989], [15.91, 19.227, 28.989], [13.456, 21.364, 28.989], [11.0, 23.501, 28.989], [16.477, 22.432, 28.989], [14.022, 24.569, 28.989], [11.567, 26.706, 28.989], [17.044, 25.637, 28.989], [14.589, 27.774, 28.989], [12.134, 29.91, 28.989], [17.61, 28.842, 28.989], [15.155, 30.979, 28.989], [15.344, 16.022, 28.989]]}, "structure_relaxed_by_DFT": {"cell_angstrom": [[8.498, 0.0, 0.0], [2.833, 16.025, 0.0], [0.0, 0.0, 34.489]], "elements": ["Sc", "Sc", "O", "O", "O", "O", "O", "O", "Sc", "Sc", "Sc", "Sc", "O", "O", "O", "O", "O", "O", "Sc", "Sc", "O", "O", "Sc", "Sc", "O", "O", "O", "O", "Sc", "Sc", "Sc", "Sc", "O", "O", "O", "O", "Sc", "Sc", "O", "O", "Sc", "Sc", "O", "O", "O", "O", "O", "O", "Sc", "Sc", "Sc", "Sc", "O", "O", "O", "O", "O", "O", "Sc", "Sc", "O", "O", "Sc", "Sc", "O", "O", "O", "O", "Sc", "Sc", "Sc", "Sc", "O", "O", "O", "O", "Sc", "Sc", "O", "O", "Sc", "Sc", "O", "O", "O", "O", "O", "O", "Sc", "Sc", "Sc", "Sc", "O", "O", "O", "O", "O", "O", "Sc", "Sc", "O", "O", "Sc", "Sc", "O", "O", "O", "O", "Sc", "Sc", "Sc", "Sc", "O", "O", "O", "O", "Sc", "Sc", "O", "O", "Sc", "Sc", "O", "O", "O", "O", "O", "O", "Sc", "Sc", "Sc", "Sc", "O", "O", "O", "O", "O", "O", "Sc", "Sc", "O", "O", "Sc", "Sc", "O", "O", "O", "O", "Sc", "Sc", "Sc", "Sc", "O", "O", "O", "O", "Sc", "Sc", "O", "O", "In", "In", "In", "In", "In", "In", "In", "In", "In", "In", "In", "In", "In", "In", "In", "In", "In", "In", "In", "In", "In", "In", "In", "In", "In", "In", "In", "In", "In", "In", "In", "In", "In", "In", "In", "In", "In", "In", "In", "In", "In", "In", "In", "In", "In", "In", "In", "In", "In", "In", "In", "In", "In", "In", "In", "In", "In", "In", "In", "In"], "positions_angstrom": [[1.056, 5.086, 5.617], [6.721, 13.098, 5.617], [5.356, 1.201, 5.5], [2.523, 9.213, 5.5], [4.778, 6.732, 5.508], [10.444, 14.744, 5.508], [8.932, 7.026, 5.58], [6.099, 15.039, 5.58], [4.031, 2.662, 5.794], [9.697, 10.674, 5.794], [6.845, 6.725, 5.796], [4.013, 14.737, 5.796], [0.856, 0.672, 5.874], [6.522, 8.684, 5.874], [7.66, 4.728, 5.83], [4.827, 12.741, 5.83], [2.112, 3.327, 5.669], [7.778, 11.339, 5.669], [7.277, 0.722, 5.96], [4.444, 8.734, 5.96], [4.845, 3.979, 7.0], [10.511, 11.991, 7.0], [1.596, 7.855, 7.01], [7.261, 15.867, 7.01], [2.138, 5.746, 7.156], [7.804, 13.758, 7.156], [7.808, 2.316, 7.304], [4.976, 10.328, 7.304], [4.238, 5.977, 7.326], [9.903, 13.99, 7.326], [1.361, 2.012, 7.245], [7.027, 10.024, 7.245], [3.474, 1.665, 7.42], [9.14, 9.677, 7.42], [6.303, 6.198, 7.683], [3.47, 14.211, 7.683], [6.873, 4.112, 7.621], [4.04, 12.124, 7.621], [3.655, 7.965, 7.674], [9.321, 15.977, 7.674], [4.021, 3.147, 8.888], [9.687, 11.16, 8.888], [0.818, 0.73, 8.933], [6.483, 8.743, 8.933], [9.319, 7.304, 8.915], [6.487, 15.316, 8.915], [1.894, 3.238, 8.996], [7.559, 11.25, 8.996], [1.614, 5.288, 9.134], [7.28, 13.3, 9.134], [7.296, 1.279, 9.107], [4.464, 9.291, 9.107], [8.089, 4.862, 9.195], [5.256, 12.874, 9.195], [3.776, 5.174, 9.267], [9.442, 13.186, 9.267], [6.062, 3.002, 9.269], [3.229, 11.015, 9.269], [7.292, 6.878, 9.362], [4.459, 14.89, 9.362], [6.336, 0.096, 10.507], [3.503, 8.108, 10.507], [1.61, 1.864, 10.559], [7.275, 9.876, 10.559], [3.761, 2.042, 10.587], [9.427, 10.054, 10.587], [6.078, 5.863, 10.77], [3.245, 13.876, 10.77], [7.081, 16.023, 10.808], [9.914, 8.01, 10.808], [7.076, 4.009, 10.836], [4.243, 12.021, 10.836], [8.086, 2.149, 10.91], [5.254, 10.161, 10.91], [1.897, 5.97, 11.083], [7.562, 13.982, 11.083], [4.046, 6.153, 11.085], [9.712, 14.165, 11.085], [7.829, 7.912, 11.157], [4.996, 15.924, 11.157], [6.877, 1.149, 12.318], [4.044, 9.159, 12.316], [8.09, 4.995, 12.41], [5.258, 13.007, 12.41], [1.892, 2.82, 12.407], [7.557, 10.832, 12.407], [6.073, 3.141, 12.481], [3.24, 11.152, 12.48], [6.88, 6.719, 12.568], [4.045, 14.733, 12.564], [4.041, 2.72, 12.573], [9.707, 10.731, 12.572], [3.764, 4.776, 12.665], [9.428, 12.788, 12.664], [4.847, 0.72, 12.718], [2.015, 8.73, 12.719], [4.846, 7.287, 12.735], [10.51, 15.3, 12.734], [1.617, 4.871, 12.84], [7.281, 12.882, 12.838], [4.859, 16.022, 13.978], [7.694, 8.004, 13.985], [7.293, 3.857, 14.054], [4.456, 11.869, 14.051], [7.828, 1.775, 14.05], [4.999, 9.785, 14.044], [2.166, 6.338, 14.259], [7.825, 14.35, 14.256], [1.416, 2.011, 14.282], [7.084, 10.02, 14.281], [4.244, 6.012, 14.294], [9.906, 14.026, 14.292], [6.33, 5.669, 14.369], [3.492, 13.68, 14.359], [3.504, 2.239, 14.55], [9.17, 10.246, 14.546], [4.042, 0.152, 14.525], [9.709, 8.158, 14.526], [0.824, 4.012, 14.646], [6.484, 12.019, 14.651], [6.864, 7.134, 15.79], [4.025, 15.148, 15.775], [3.659, 4.742, 15.916], [9.316, 12.747, 15.903], [6.51, 3.27, 15.891], [3.671, 11.274, 15.883], [4.742, 7.238, 15.928], [10.402, 15.252, 15.927], [7.285, 1.27, 16.057], [4.452, 9.276, 16.04], [1.63, 5.295, 16.126], [7.289, 13.308, 16.112], [5.235, 0.871, 16.145], [2.402, 8.877, 16.144], [0.925, 1.196, 16.166], [6.596, 9.21, 16.168], [8.906, 7.019, 16.223], [6.066, 15.038, 16.21], [4.433, 2.854, 16.348], [10.095, 10.863, 16.336], [9.22, 4.057, 17.479], [6.401, 12.072, 17.519], [4.479, 5.821, 17.477], [10.14, 13.829, 17.472], [6.582, 5.977, 17.456], [3.755, 13.956, 17.412], [3.224, 1.864, 17.66], [8.884, 9.87, 17.647], [7.118, 4.002, 17.696], [4.268, 11.989, 17.699], [6.998, 16.05, 17.666], [9.845, 8.035, 17.676], [2.533, 6.36, 17.818], [8.176, 14.366, 17.783], [7.602, 1.932, 18.013], [4.768, 9.93, 17.988], [1.238, 2.167, 17.902], [6.908, 10.156, 17.914], [5.06, 3.914, 18.069], [2.213, 11.914, 18.062], [9.962, 17.6, 20.215], [15.626, 16.266, 20.873], [10.247, 20.528, 20.964], [15.686, 19.364, 20.127], [12.953, 18.119, 21.047], [10.091, 23.23, 19.502], [16.07, 22.323, 20.94], [13.126, 21.433, 19.951], [13.093, 24.436, 20.856], [18.536, 26.348, 21.32], [15.87, 25.367, 20.167], [12.802, 27.461, 20.113], [15.702, 28.41, 20.963], [15.722, 31.124, 19.461], [15.796, 13.289, 19.763], [16.506, 17.616, 23.489], [10.998, 17.415, 23.325], [16.983, 20.622, 23.48], [13.979, 19.459, 23.496], [11.543, 21.341, 23.47], [17.274, 24.146, 23.327], [14.426, 22.645, 23.423], [11.763, 24.423, 23.441], [17.392, 28.555, 23.464], [14.952, 26.198, 23.335], [12.085, 27.51, 23.404], [19.69, 30.561, 23.225], [14.265, 29.791, 23.226], [12.962, 30.644, 20.682], [13.687, 15.822, 23.333], [17.185, 15.47, 26.062], [11.709, 16.538, 26.062], [17.752, 18.675, 26.062], [14.73, 17.606, 26.062], [12.275, 19.743, 26.062], [18.318, 21.88, 26.062], [15.297, 20.811, 26.062], [12.842, 22.948, 26.062], [18.885, 25.085, 26.062], [15.863, 24.016, 26.062], [13.408, 26.153, 26.062], [19.452, 28.29, 26.062], [16.43, 27.221, 26.062], [13.975, 29.358, 26.062], [16.996, 30.426, 26.062], [9.822, 17.067, 28.762], [12.844, 18.136, 28.762], [10.388, 20.272, 28.762], [15.865, 19.204, 28.762], [13.41, 21.34, 28.762], [10.955, 23.477, 28.762], [16.432, 22.409, 28.762], [13.977, 24.545, 28.762], [11.522, 26.682, 28.762], [16.998, 25.614, 28.762], [14.543, 27.75, 28.762], [12.088, 29.887, 28.762], [17.565, 28.819, 28.762], [15.11, 30.955, 28.762], [15.299, 15.999, 28.762]]}, "notes_on_the_results": {"warnings": ["The first layer's atoms have moved sideways against one another by 1.7 Å in rms, so that layer has turned or rearranged under the rest of the film, and the results are for that structure. In PET-MAD this placing takes 0.56 J/m² to part, against a median of 0.53 for all 16.", "Relaxed from where they part, the two sides would give 0.88 J/m². The work to part is less, since a side lies lower when it's relaxed as it was first made.", "In every placing that PET-MAD tried, some atom left its layer, so this interface is not abrupt."]}, "run_times": ["search of a film's placings with PET-MAD (220 atoms): 321 s on 16 vCPUs (AMD EPYC).", "r²SCAN+rVV10 relaxation of a slab (220 atoms): 448 s on 60 vCPUs (AMD EPYC).", "r²SCAN+rVV10 relaxation of a slab, 4 runs (60 to 160 atoms): 80 to 534 s each on 16 vCPUs (AMD EPYC, Intel Xeon).", "r²SCAN+rVV10 levels of a slab (220 atoms): 116 s on 60 vCPUs (AMD EPYC)."]}